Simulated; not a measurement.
{"step": "SiClI* → SiCl* + I*", "face": "tetragonal MoSi₂(112)", "about": "Part of a network of reactions for the thermal atomic layer deposition of MoSi2 on itself. The slab was cut from the crystal at rev-vdW-DF2's lattice (a = 3.215, c = 7.867 Å), and is 8.3 Å thick, with its lowest 57% of atoms held and Si outermost. In rev-vdW-DF2 it had the lowest surface energy of 19 endings of 9 low-index faces that aren't polar, each in its smallest cell, at chemical potentials midway between those of the film's equilibria with its two neighbouring solids. In rev-vdW-DF2's tests of this slab with Cl, CO and an adatom, a finer k-mesh than the energies' moved an energy of adsorption by up to 0.02 eV (1.8%), a wider cell (where the site was the same) by 0.03 eV (2.3%), and more held layers by 0.09 eV (7.4%), where the percentages are of those energies' mean size. Its outer atoms shift off their symmetric places, in patterns that lie within 0.02 eV a cell of one another. The film is taken to be this form of the crystal, though it may grow in another, or be amorphous.", "method": "Plane-wave PAW DFT in our DFT code. rev-vdW-DF2 made the structures and vibrations, from starts that learned potentials proposed, and r²SCAN+rVV10, optB88-vdW and RPBE are single points on those structures. optB88-vdW is close kin to rev-vdW-DF2, so their agreement shows little, and RPBE has no dispersion, so it binds large fragments too weakly. A star marks what is adsorbed. Each fragment is alone in its cell on a clean face, where a film that grows is crowded and rough. Energies are electronic, with no zero-point energy unless they say so. The slab is Mo24Si60, with its lowest 48 atoms held, in a cell of 1.24 nm² by 25 Å, with a dipole correction. Its k-mesh is 2×2 shifted for structures and 3×3 for energies, which are extrapolated from a Gaussian smearing of 0.2 eV. Each energy had a search for lower electronic states. rev-vdW-DF2's also tested for a magnet, and the other methods have spin only where it found one. Wavenumbers are with the slab held still, so by the reduced mass the stretch of a bond to one of its atoms is too low, by up to about half where that atom is much the lighter. Reactants and products are each at their lowest found, and apart, from runs that aren't among those timed here. Atoms count as bonded within 1.22 times the sum of their covalent radii plus 0.1 Å, and hollows of different stacking aren't told apart.", "search": "The learned potential PET-MAD began 18 scans and 40 guesses with the bonds half made, and refined the lowest, which it also tried at 24 other places. Another learned potential climbed from 32 copies of the lowest tops. DFT tried 4 of the lowest paths, and a lower one may exist. Moves between sites and conformers are taken to be faster than the step. One calculator jumped between all these structures, which is the likely cause of any warning on its trajectory's energy.", "known_errors": ["Against 15 barriers of small molecules on Ru, Rh, Ir and NiAl, derived from measurements (three are those of functionals that match molecular beams, one of them RPBE), the mean absolute error was 0.41 eV (46% of the mean size) in rev-vdW-DF2, 0.50 (55%) in r²SCAN+rVV10, 0.35 (39%) in optB88-vdW and 0.16 (18%) in RPBE. On average rev-vdW-DF2 put the 7 from the gas 0.56 eV (77%) too low, the 5 splittings on the surface 0.29 eV (31%) too low and the 3 recombinations 0.28 eV (22%) too high. In rev-vdW-DF2, 29 differences between them of over 0.2 eV (0.87 on average) were 58% off, and 86% had the right sign. So rev-vdW-DF2 missed our pass mark (0.2 eV and 25%, with differences under 50% off and 85% right in sign). RPBE met it. Trends between faces are barely tested. No measured case had a halogen, a precursor or a large ligand, or was on Mo or a silicide.", "A random 162 steps were searched again on PET-MAD alone, about three times as hard and from another seed. In rev-vdW-DF2 its top was over 0.1 eV lower (about 14% of a typical barrier) in 24, and that much higher in 11. Only 10 of the lower ones were converged saddles that lead to the products, and those were at most 0.5 eV lower.", "As a test of the program alone, VASP made r²SCAN+rVV10 single points on the same structures for 1099 steps of smaller fragments without spin. Its barriers differed from our DFT code's by a mean 0.004 eV (0.6% of their mean size), and by at most 0.03."], "outcome": "The top is a saddle that was converged on DFT's forces, with a negative curvature along its mode. DFT relaxations from its two sides gave the structures before and after it. Those could stop at 0.05 eV/Å, so either may be a shelf and no true minimum.", "top_above_the_reactants_eV": {"rev-vdW-DF2": 0.06, "r²SCAN+rVV10": 0.11, "optB88-vdW": 0.09, "RPBE": 0.08, "range": "0.05 eV, of values near zero (0.05 eV without RPBE)"}, "reaction_energy_eV": {"rev-vdW-DF2": -0.27, "r²SCAN+rVV10": -0.33, "optB88-vdW": -0.19, "RPBE": -0.4, "range": "0.21 eV, 71% of their mean size (0.14 eV without RPBE)", "signs": "agree"}, "rates": {"about": "By transition-state theory, at kT/h over the highest in free energy of the top and the two sides, with no tunnelling, diffusion or count of equivalent paths. Where two fragments meet, a constant is per site, and is to be multiplied by both coverages. The adsorbate's atoms vibrate harmonically on a rigid slab, with imaginary modes and those under 50 cm⁻¹ raised to that, which understates the entropy of what is loosely bound.", "°C": [200, 300, 400], "forward": {"rev-vdW-DF2_zero_point_change_to_the_top_eV": -0.01, "rev-vdW-DF2_prefactor_over_the_top_at_300_°C_per_s": "1.9e+12", "log10_rate_constant_per_s": {"rev-vdW-DF2": [11.7, 11.8, 11.9], "r²SCAN+rVV10": [11.2, 11.4, 11.5], "optB88-vdW": [11.5, 11.6, 11.7], "RPBE": [11.5, 11.6, 11.7], "range": [0.5, 0.4, 0.4], "range_without_RPBE": [0.5, 0.4, 0.4]}}, "backward": {"rev-vdW-DF2_zero_point_change_to_the_top_eV": 0.0, "rev-vdW-DF2_prefactor_over_the_top_at_300_°C_per_s": "1.2e+12", "log10_rate_constant_per_s": {"rev-vdW-DF2": [8.5, 9.1, 9.6], "r²SCAN+rVV10": [7.4, 8.2, 8.8], "optB88-vdW": [9.1, 9.6, 10.0], "RPBE": [6.9, 7.8, 8.5], "range": [2.2, 1.8, 1.5], "range_without_RPBE": [1.7, 1.4, 1.2]}}}, "in_rev-vdW-DF2": {"apart": {"SiClI*": "Si to 1 Mo and 1 Si", "I*": "I to 1 Si", "SiCl*": "Si to 1 Mo and 4 Si"}, "along_the_path": {"before": {"eV_against_the_top_on_the_structures_mesh": -0.04, "parting_Si2–I3_Å": 2.53, "bonded": "Si to 1 Mo and 1 Si"}, "top": {"eV_against_the_top_on_the_structures_mesh": 0.0, "parting_Si2–I3_Å": 2.63, "bonded": "Si to 1 Mo and 2 Si; I to 1 Si"}, "after": {"eV_against_the_top_on_the_structures_mesh": -0.32, "parting_Si2–I3_Å": 4.05, "bonded": "Si to 1 Mo and 2 Si; I to 1 Si"}}, "at_the_top": {"bonds_to_the_slab_Å": {"Si2–Si(s)": [2.35, 2.81], "Si2–Mo(s)": [2.51], "I3–Si(s)": [3.06]}, "own_bonds_Å": {"Cl1–Si2": 2.11, "Si2–I3": 2.63}, "bader_charge_e": -0.27, "bader_charges_e": {"Cl1": -0.73, "Si2": 0.83, "I3": -0.37}, "work_function_eV": {"clean": 4.58, "with_it": 4.8}, "d_band_centre_of_the_bonded_atoms_when_clean_eV": -0.28, "largest_move_of_a_slab_atom_Å": 0.41, "wavenumbers_cm-1": "13i 40 60 73 121 161 254 298 484", "structure_Å": "Cl1 0.00 0.00 2.59; Si2 1.28 -1.10 1.32; I3 1.31 -3.35 2.67; Mo(s) 1.08 -1.58 -1.13; Si(s) 0.28 0.78 -0.52; Si(s) 3.19 -0.20 0.27; Si(s) -0.13 -3.46 -0.03"}}, "doubts": ["Some of these results are doubtful; see the notes after them."], "notes_on_the_results": {"doubts": ["SiCl* moves distant atoms of the slab by up to 0.44 Å, so its energy may include a change of the face itself."]}, "run_times": ["a search for a fragment's poses with the learned potential PET-MAD (87 atoms): 457 s on 16 vCPUs (AMD EPYC).", "a search for a step's saddles with the learned potential PET-MAD (87 atoms): 766 s on 16 vCPUs (AMD EPYC).", "rev-vdW-DF2 search for a saddle and its ends in our DFT code, with the learned potential PET-MAD choosing the steps, 2 runs (87 atoms): 447 to 650 s each on 16 vCPUs (AMD EPYC).", "rev-vdW-DF2 relaxation of a slab in our DFT code (84 atoms): 23 s on 16 vCPUs (AMD EPYC).", "rev-vdW-DF2 single point on a slab in our DFT code, with a search for lower electronic states, 3 runs (84 to 87 atoms): 16 to 328 s each on 16 vCPUs (AMD EPYC).", "r²SCAN+rVV10 single point on a slab in our DFT code, with a search for lower electronic states, 2 runs (84 to 87 atoms): 92 to 152 s each on 16 vCPUs (AMD EPYC).", "optB88-vdW single point on a slab in our DFT code, with a search for lower electronic states, 2 runs (84 to 87 atoms): 29 to 67 s each on 16 vCPUs (AMD EPYC).", "RPBE single point on a slab in our DFT code, with a search for lower electronic states, 2 runs (84 to 87 atoms): 41 to 44 s each on 16 vCPUs (AMD EPYC).", "searches for saddles and their ends with a learned potential, and not DFT (87 atoms): 17 s on one shared H100.", "rev-vdW-DF2 force constants of an adsorbate by finite differences in our DFT code (87 atoms): 398 s on 16 vCPUs (AMD EPYC)."]}